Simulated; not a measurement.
{"title": "SiH₄(g) + Cl* → H* + SiH₃Cl(g), at a surface Si atom on Cl-covered Si(001)-2×1, strained by +1.5% in its plane", "sort": "exchange with a surface group", "process": "epitaxy on Si from the vapour, or its doping, pretreatment or contamination", "equation": "SiH₄(g) + Cl* → H* + SiH₃Cl(g)", "surface": "Cl-covered Si(001)-2×1, strained by +1.5% in its plane: rows of dimers, eight to a cell. Each dangling bond bears Cl. The site is a surface Si atom. In the equation, * marks a group on the surface.", "molecules": ["silane"], "series": [{"series": "exchange with a surface group, as the strain changes (reaction: SiH₄(g) + Cl* → H* + SiH₃Cl(g); crystal: Si; face: (001)-2×1; cover of the other sites: Cl; at a surface Si atom)", "what_changes": "the strain", "here": "strained by +1.5% in its plane"}, {"series": "exchange with a surface group, as the reaction changes (crystal: Si; face: (001)-2×1; cover of the other sites: Cl; strain: strained by +1.5% in its plane; at a surface Si atom)", "what_changes": "the reaction", "here": "SiH₄(g) + Cl* → H* + SiH₃Cl(g)"}], "method": {"slab": "The slab has 7 atomic layers, and was built, before its strain, at the bulk's r²SCAN+rVV10 lattice constants. Its lowest two layers are held, as is the underside's ending of H. The top's reconstruction and cover were chosen, and weren't tested against others. For this record DFT relaxed all but the 64 held atoms of the slab's 160 (Si₁₁₂H₃₂Cl₁₆), in a periodic cell of 15.61 by 15.61 Å at 90° (2.44 nm²) that is 27.5 Å high.", "dft": "Plane-wave PAW DFT in our DFT code, with a cutoff of 510 eV (around which the plane waves fade out), the single k-point (0.25, 0.25), Gaussian smearing of 0.02 eV and a dipole correction. Each gas is one molecule in a box, at the same cutoff. Structures were converged on r²SCAN+rVV10's own forces, to 0.03 eV/Å unless a doubt says otherwise, by our optimiser, in which a learned potential only chooses the next point. Each energy is then a single point with a search for lower electronic states, magnetic ones included. The values in HSE06-D3(BJ), rev-vdW-DF2, RPBE and ωB97M-V are such single points on r²SCAN+rVV10's structures, and not those methods' own minima or saddles. RPBE has no dispersion term, so can put a state that dispersion binds, as it does a large adsorbed molecule, far too high.", "search": "Paths were searched with the potential PET-MAD (PET-MAD-S 1.6, learned from r²SCAN without spin), with D3(BJ) added. From 1 choice of reacting atoms it relaxed 112 poses with the bonds half made, tried to climb from 18 of them to saddles, and drove the bonds from 10 other starts, and found 12 paths, repeats included. One of the lowest paths was then tried in DFT. Each saddle has a negative curvature in DFT, and was followed down on both sides. A lower path, or another reaction altogether, may exist. Any barrier between the gas and the path's start wasn't searched for in DFT.", "clusters": "A value “on a cluster” is the slab's in ωB97M-V, plus the named method's less ωB97M-V's on H13ClSi5, which is cut from each structure around the reacting atoms, with H on its 9 cut bonds. A gas is its own cluster. Those runs are our DFT code's, all-electron and scalar-relativistic, with the functionals in x2c-TZVPPall with added diffuse functions, and with no counterpoise correction. CCSD(T) is on restricted Hartree–Fock orbitals, with a frozen core and frozen natural orbitals, in x2c-TZVPPall, and MP2 adds the step to x2c-QZVPPall with diffuse functions, without extrapolating. Whatever the cluster leaves out, such as most of a molecule's binding by dispersion, stays the hybrid's. As a test of the cut, the change from r²SCAN+rVV10 to ωB97M-V in the barrier differs by 0.08 eV between cluster and slab, or 5% of that value.", "zero_point_terms": "They are harmonic, from the vibrations of 10 atoms at and around the reacting bonds, with all the others held. Each is for r²SCAN+rVV10's own states, and needn't suit a method whose value is between others.", "warnings": "The optimiser's points go through the program's interface for dynamics, which can warn of a trajectory's energy whenever the search jumps to an unrelated structure. A real change of electronic state at a given structure shows against its single point, and is then listed as a doubt."}, "known_errors": ["This sort of step hasn't been checked against measurements. Where 17 of our saddles' energies from the gas were set against experiments, mostly for small molecules on silicon and metals, r²SCAN+rVV10 was off by 0.38 eV on average (70% of their mean size), and too low in 16. On the same structures the error was 0.30 eV (55%) in rev-vdW-DF2, 0.28 eV (51%) in RPBE.", "In 94 random steps of this kind, a second search with two to four times the tries found a path more than 0.1 eV lower, or one with no barrier, in 6, where barriers averaged 1.0 eV. Six slower ones hadn't ended, and neither search can find a mechanism that wasn't among its routes.", "On our structures, mostly of non-metals, VASP's single points repeated 133 of r²SCAN+rVV10's barriers to 0.008 eV on average (1% of their mean size), and 159 reaction energies to 0.012 eV (1%). A finer k-mesh moved such values by under 0.01 eV on average (under 1%), and by 0.17 eV at most.", "Energies are electronic ones, extrapolated to no smearing, with no zero-point, thermal or entropy terms and no spin–orbit coupling. They hold for this slab and coverage, and the slab's size wasn't varied for this case."], "reacting_bonds": {"site_and_mechanism": "the two bonds swap partners", "bonds_to_form": ["H162–Si11", "Si161–Cl159"], "bonds_to_break": ["H162–Si161", "Si11–Cl159"]}, "outcome": "One saddle was found on the path.", "values": [{"quantity": "barrier", "definition": "The energy of the saddle less that of the path's start.", "eV": {"r²SCAN+rVV10": 1.52, "CCSD(T) on a cluster": 1.67, "HSE06-D3(BJ)": 1.49, "rev-vdW-DF2": 1.44, "RPBE": 1.99, "ωB97M-V": 1.59}, "agreement": "The slab's 4 methods with dispersion span 0.15 eV, or 10% of r²SCAN+rVV10's value.", "zero_point_term_to_add_eV": {"r²SCAN+rVV10": 0.01}}, {"quantity": "saddle's energy from the gas", "definition": "The energy of the saddle less that of the reactants apart. It's negative where the saddle lies below the gas's level.", "eV": {"r²SCAN+rVV10": 1.39, "CCSD(T) on a cluster": 1.52, "HSE06-D3(BJ)": 1.31, "rev-vdW-DF2": 1.31, "RPBE": 2.07, "ωB97M-V": 1.44}, "agreement": "The slab's 4 methods with dispersion agree on the sign, and span 0.13 eV, or 9% of r²SCAN+rVV10's value. RPBE, without dispersion, has the same sign as r²SCAN+rVV10.", "zero_point_term_to_add_eV": {"r²SCAN+rVV10": 0.04}}, {"quantity": "reverse barrier", "definition": "The energy of the saddle less that of the path's end.", "eV": {"r²SCAN+rVV10": 1.41, "CCSD(T) on a cluster": 1.68, "HSE06-D3(BJ)": 1.39, "rev-vdW-DF2": 1.29, "RPBE": 1.33, "ωB97M-V": 1.61}, "agreement": "The slab's 4 methods with dispersion span 0.32 eV, or 23% of r²SCAN+rVV10's value.", "zero_point_term_to_add_eV": {"r²SCAN+rVV10": -0.03}}, {"quantity": "largest rise", "definition": "Each method's own largest rise from one state to a later one, between the reactants and the products, among the states that it calculated. In r²SCAN+rVV10 it's from the path's start to the saddle.", "eV": {"r²SCAN+rVV10": 1.52, "CCSD(T) on a cluster": 1.67, "HSE06-D3(BJ)": 1.49, "rev-vdW-DF2": 1.44, "RPBE": 2.07, "ωB97M-V": 1.59}, "agreement": "The slab's 4 methods with dispersion span 0.15 eV, or 10% of r²SCAN+rVV10's value.", "zero_point_term_to_add_eV": {"r²SCAN+rVV10": 0.01}}, {"quantity": "adsorption energy", "definition": "The energy of the path's start less that of the reactants apart. It's negative where the gas binds, before it reacts. Only places near the reacting sites were searched.", "eV": {"r²SCAN+rVV10": -0.13, "CCSD(T) on a cluster": -0.15, "HSE06-D3(BJ)": -0.17, "rev-vdW-DF2": -0.13, "RPBE": 0.08, "ωB97M-V": -0.15}, "agreement": "The slab's 4 methods with dispersion agree on the sign, and span 0.04 eV, or 31% of r²SCAN+rVV10's value. RPBE, without dispersion, has the opposite sign to r²SCAN+rVV10.", "zero_point_term_to_add_eV": {"r²SCAN+rVV10": 0.02}}, {"quantity": "reaction energy", "definition": "The energy of the products apart less that of the reactants apart. It's negative where the step releases energy. The surface after was relaxed from this path's end, and may not be in its lowest form.", "eV": {"r²SCAN+rVV10": 0.0, "CCSD(T) on a cluster": -0.02, "HSE06-D3(BJ)": 0.04, "rev-vdW-DF2": 0.03, "RPBE": -0.16, "ωB97M-V": -0.01}, "agreement": "The slab's 4 methods with dispersion lie on both sides of zero, and span 0.05 eV.", "zero_point_term_to_add_eV": {"r²SCAN+rVV10": 0.03}}, {"quantity": "reaction energy before anything leaves", "definition": "The energy of the path's end less that of the reactants apart.", "eV": {"r²SCAN+rVV10": -0.02, "CCSD(T) on a cluster": -0.16, "HSE06-D3(BJ)": -0.07, "rev-vdW-DF2": 0.03, "RPBE": 0.74, "ωB97M-V": -0.17}, "agreement": "The slab's 4 methods with dispersion lie on both sides of zero, and span 0.20 eV.", "zero_point_term_to_add_eV": {"r²SCAN+rVV10": 0.07}}, {"quantity": "desorption energy of what leaves", "definition": "The energy of the products apart less that of the path's end. It includes the surface's relaxation afterwards, and no barrier to it was searched for.", "eV": {"r²SCAN+rVV10": 0.01, "CCSD(T) on a cluster": 0.14, "HSE06-D3(BJ)": 0.11, "rev-vdW-DF2": 0.0, "RPBE": -0.9, "ωB97M-V": 0.16}, "agreement": "The slab's 4 methods with dispersion span 0.16 eV.", "zero_point_term_to_add_eV": {"r²SCAN+rVV10": -0.04}}], "rate_constants": {"about": "log₁₀ of rates in s⁻¹ over one saddle at one site, by harmonic transition-state theory. Each takes its method's energies, and r²SCAN+rVV10's quantum vibrations of the atoms that the zero-point terms cover, with those under 50 cm⁻¹ raised to that. The spread is that of the methods with dispersion. It isn't the whole error, since tunnelling, other paths, anharmonic motion and the other atoms' entropy are left out. None is given where a barrier is too low for the theory, or from a molecule that the method binds by under 3kT. They haven't been checked against measurements, and aren't rates of growth or etching.", "tables": [{"of": "From the gas over the saddle. It's for a free site and an ideal gas at 1 Torr, and holds while adsorbed molecules mostly desorb again. None is given where they would mostly fill the site.", "rates": [{"celsius": 400, "log10_per_second": {"r²SCAN+rVV10": -8.0, "CCSD(T) on a cluster": -8.9, "HSE06-D3(BJ)": -7.4, "rev-vdW-DF2": -7.4, "RPBE": -13.1, "ωB97M-V": -8.3}, "spread_in_decades": 1.5}, {"celsius": 600, "log10_per_second": {"r²SCAN+rVV10": -5.4, "CCSD(T) on a cluster": -6.1, "HSE06-D3(BJ)": -4.9, "rev-vdW-DF2": -4.9, "RPBE": -9.3, "ωB97M-V": -5.7}, "spread_in_decades": 1.2}, {"celsius": 800, "log10_per_second": {"r²SCAN+rVV10": -3.7, "CCSD(T) on a cluster": -4.3, "HSE06-D3(BJ)": -3.4, "rev-vdW-DF2": -3.4, "RPBE": -6.9, "ωB97M-V": -4.0}, "spread_in_decades": 0.9}, {"celsius": 1000, "log10_per_second": {"r²SCAN+rVV10": -2.6, "CCSD(T) on a cluster": -3.1, "HSE06-D3(BJ)": -2.3, "rev-vdW-DF2": -2.3, "RPBE": -5.3, "ωB97M-V": -2.8}, "spread_in_decades": 0.8}]}]}, "states": {"about": "All of these are r²SCAN+rVV10's, unless a key names another method. An atom's number is its place in the cell, and a bonded neighbour is any atom within about 1.3 times the sum of the covalent radii, which at a saddle can be a mere contact. Energies count from the surface before the step, with any arriving gas far away. An imaginary wavenumber is from DFT's curvature along a direction that the optimiser's model gave, so its size is a lower limit. Stiff vibrations are the harmonic ones above 1300 cm⁻¹, of the atoms around the reacting bonds alone. Bader's charges are left out where their basins were doubtful, and on a slab with covalent bonds between like atoms, where their signs can mislead. Löwdin's are on another scale, and are too positive by the electrons that their orbitals miss, as their mean shows. A slab's gap and edges are those of the whole thin slab at its k-points, surface states and underside included, so they aren't the material's own. Those points omit Γ, so they can overstate even the slab's gap, and serve only to compare states. Where a molecule has no bound empty level, its LUMO is a state of its box. The dipole is the whole cell's, and is positive where its positive end is on top.", "in_order": [{"state": "the surface before the step", "is": "a minimum", "lengths_Å": {"Si11–Cl159": 2.06}, "bonded_neighbours_Å": {"Si11": "Cl159 2.06, Si23 2.37, Si27 2.37, Si12 2.43", "Cl159": "Si11 2.06"}, "loewdin_charges_e": {"Si11": 0.37, "Cl159": -0.2, "mean of all atoms": 0.04}, "gap_eV": {"r²SCAN+rVV10": 1.68, "HSE06-D3(BJ)": 2.14}, "band_edges_from_the_vacuum_eV": {"r²SCAN+rVV10": {"highest_filled": -6.4, "lowest_empty": -4.72}, "HSE06-D3(BJ)": {"highest_filled": -6.73, "lowest_empty": -4.59}}, "dipole_e_Å": -1.24}, {"state": "the arriving gas", "is": "a molecule of SiH₄", "lengths_Å": {"H162–Si161": 1.48}, "stiff_vibrations_per_cm": [2237, 2242, 2243, 2244], "bonded_neighbours_Å": {"Si161": "H164 1.48, H163 1.48, H162 1.48, H165 1.48", "H162": "Si161 1.48"}, "loewdin_charges_e": {"Si161": 0.56, "H162": -0.08, "mean of all atoms": 0.05}, "homo_lumo_gap_eV": {"r²SCAN+rVV10": 8.81, "HSE06-D3(BJ)": 9.0}}, {"state": "the path's start", "is": "a minimum", "energy_eV": -0.13, "lengths_Å": {"H162–Si11": 4.62, "Si161–Cl159": 3.72, "H162–Si161": 1.48, "Si11–Cl159": 2.06}, "stiff_vibrations_per_cm": [2231, 2235, 2237, 2254], "bonded_neighbours_Å": {"Si11": "Cl159 2.06, Si23 2.37, Si27 2.37, Si12 2.43", "Cl159": "Si11 2.06", "Si161": "H162 1.48, H164 1.48, H165 1.48, H163 1.48", "H162": "Si161 1.48"}, "loewdin_charges_e": {"Si11": 0.37, "Cl159": -0.19, "Si161": 0.54, "H162": -0.09, "mean of all atoms": 0.04}, "gap_eV": {"r²SCAN+rVV10": 1.67, "HSE06-D3(BJ)": 2.14}, "dipole_e_Å": -1.27}, {"state": "the saddle", "is": "a saddle", "energy_eV": 1.39, "lengths_Å": {"H162–Si11": 1.62, "Si161–Cl159": 2.48, "H162–Si161": 1.7, "Si11–Cl159": 2.45}, "angles_deg": {"Si161–H162–Si11": 136, "Cl159–Si11–H162": 74, "H162–Si161–Cl159": 72, "Si11–Cl159–Si161": 77}, "imaginary_wavenumber_per_cm": 314, "stiff_vibrations_per_cm": [1682, 2181, 2245, 2290], "bonded_neighbours_Å": {"Si11": "H162 1.62, Si23 2.36, Si27 2.37, Si12 2.46, Cl159 2.45", "Cl159": "Si11 2.45, Si161 2.48", "Si161": "H165 1.47, H163 1.48, H164 1.49, H162 1.70, Cl159 2.48", "H162": "Si11 1.62, Si161 1.70"}, "loewdin_charges_e": {"Si11": 0.34, "Cl159": -0.32, "Si161": 0.73, "H162": -0.12, "mean of all atoms": 0.04}, "gap_eV": {"r²SCAN+rVV10": 1.64, "HSE06-D3(BJ)": 2.1}, "dipole_e_Å": -1.01}, {"state": "the path's end", "is": "a minimum", "energy_eV": -0.02, "lengths_Å": {"H162–Si11": 1.49, "Si161–Cl159": 2.07, "H162–Si161": 2.93, "Si11–Cl159": 3.48}, "stiff_vibrations_per_cm": [2200, 2251, 2266, 2271], "bonded_neighbours_Å": {"Si11": "H162 1.49, Si27 2.37, Si23 2.37, Si12 2.40", "Cl159": "Si161 2.07", "Si161": "H165 1.48, H163 1.48, H164 1.48, Cl159 2.07", "H162": "Si11 1.49"}, "loewdin_charges_e": {"Si11": 0.17, "Cl159": -0.25, "Si161": 0.76, "H162": -0.05, "mean of all atoms": 0.04}, "gap_eV": {"r²SCAN+rVV10": 1.69, "HSE06-D3(BJ)": 2.15}, "dipole_e_Å": -0.93}, {"state": "the surface after the step", "is": "a minimum", "lengths_Å": {"H162–Si11": 1.49}, "stiff_vibrations_per_cm": [2187], "bonded_neighbours_Å": {"Si11": "H162 1.49, Si27 2.37, Si23 2.37, Si12 2.42", "H162": "Si11 1.49"}, "loewdin_charges_e": {"Si11": 0.15, "H162": -0.02, "mean of all atoms": 0.04}, "gap_eV": {"r²SCAN+rVV10": 1.68, "HSE06-D3(BJ)": 2.15}, "band_edges_from_the_vacuum_eV": {"r²SCAN+rVV10": {"highest_filled": -6.36, "lowest_empty": -4.68}, "HSE06-D3(BJ)": {"highest_filled": -6.7, "lowest_empty": -4.55}}, "dipole_e_Å": -1.19}, {"state": "the leaving gas", "is": "a molecule of SiH₃Cl", "lengths_Å": {"Si161–Cl159": 2.05}, "stiff_vibrations_per_cm": [2248, 2256, 2257], "bonded_neighbours_Å": {"Cl159": "Si161 2.05", "Si161": "H165 1.48, H164 1.48, H163 1.48, Cl159 2.05"}, "loewdin_charges_e": {"Cl159": -0.26, "Si161": 0.8, "mean of all atoms": 0.06}, "homo_lumo_gap_eV": {"r²SCAN+rVV10": 7.31, "HSE06-D3(BJ)": 7.88}}]}, "structures": {"about": "Positions in Å of the reacting groups and the atoms that hold them, with the vacuum along +z. The slab is periodic in its plane, so two bonded atoms may be printed a cell apart. The minima and saddles are r²SCAN+rVV10's.", "the path's start": "Si11 8.54 7.80 14.87; Si12 10.97 7.80 14.88; Si23 7.91 5.85 13.68; Si27 7.91 9.75 13.68; Cl159 7.83 7.81 16.81; Si161 9.27 6.32 19.89; H162 9.96 5.71 18.73; H163 7.82 6.03 19.81; H164 9.82 5.74 21.15; H165 9.49 7.78 19.89", "the saddle": "Si11 8.49 7.78 14.86; Si12 10.95 7.81 14.83; Si23 7.93 5.84 13.64; Si27 7.93 9.76 13.67; Cl159 6.26 7.87 15.86; Si161 7.72 7.44 17.82; H162 8.71 7.46 16.43; H163 6.53 6.73 18.32; H164 8.89 6.69 18.36; H165 7.80 8.86 18.18", "the path's end": "Si11 8.61 7.83 14.89; Si12 11.01 7.81 14.84; Si23 7.93 5.86 13.75; Si27 7.92 9.75 13.68; Cl159 5.94 6.17 16.38; Si161 6.31 6.90 18.28; H162 8.24 7.92 16.32; H163 5.26 6.36 19.17; H164 7.65 6.43 18.67; H165 6.26 8.38 18.21"}, "run_times": ["relaxations with the learned potential PET-MAD and D3(BJ) (160 atoms): 28 s on 8 vCPUs (Intel Xeon).", "search for the step's paths with the learned potential PET-MAD and D3(BJ) (165 atoms): 3,425 s on 16 vCPUs (AMD EPYC).", "r²SCAN+rVV10 relaxation in our DFT code, with the learned potential PET-MAD choosing the steps, 3 runs (160 to 165 atoms): 97 to 101 s each on 16 vCPUs (AMD EPYC).", "r²SCAN+rVV10 single point in our DFT code, with a search for lower electronic states, 6 runs (160 to 165 atoms): 158 to 292 s each on 16 vCPUs (AMD EPYC, Intel Xeon).", "r²SCAN+rVV10 relaxation of a molecule in our DFT code, with the learned potential PET-MAD choosing the steps, 2 runs (5 atoms): 19 to 28 s each on 8 vCPUs (AMD EPYC, Intel Xeon).", "r²SCAN+rVV10 single point of a molecule in our DFT code, with a search for lower electronic states, 2 runs (5 atoms): 20 to 41 s each on 8 vCPUs (AMD EPYC, Intel Xeon).", "r²SCAN+rVV10 search for saddles and their ends in our DFT code, with the learned potential PET-MAD choosing the steps (165 atoms): 945 s on 16 vCPUs (Intel Xeon).", "rev-vdW-DF2 single point of a molecule in our DFT code, with a search for lower electronic states, 2 runs (5 atoms): 10 to 28 s each on 8 vCPUs (AMD EPYC, Intel Xeon).", "RPBE single point of a molecule in our DFT code, with a search for lower electronic states, 2 runs (5 atoms): 6 to 11 s each on 8 vCPUs (AMD EPYC).", "HSE06-D3(BJ) single point of a molecule in our DFT code, with a search for lower electronic states, 2 runs (5 atoms): 15 to 30 s each on 8 vCPUs (AMD EPYC, Intel Xeon).", "ωB97M-V single point of a molecule in our DFT code, with a search for lower electronic states, 2 runs (5 atoms): 37 to 61 s each on 8 vCPUs (AMD EPYC).", "rev-vdW-DF2 single point in our DFT code, with a search for lower electronic states (160 atoms): 112 s on 16 vCPUs (AMD EPYC).", "RPBE single point in our DFT code, with a search for lower electronic states (160 atoms): 99 s on 16 vCPUs (AMD EPYC).", "HSE06-D3(BJ) single point in our DFT code, with a search for lower electronic states (160 atoms): 20 s on one H200.", "ωB97M-V single point in our DFT code, with a search for lower electronic states (160 atoms): 75 s on one H200.", "rev-vdW-DF2 single points on 4 structures in our DFT code, with a search for lower electronic states (165 atoms): 326 s on 16 vCPUs (AMD EPYC).", "RPBE single points on 4 structures in our DFT code, with a search for lower electronic states (165 atoms): 239 s on 16 vCPUs (AMD EPYC).", "HSE06-D3(BJ) single points on 4 structures in our DFT code, with a search for lower electronic states (165 atoms): 86 s on one H200.", "ωB97M-V single points on 4 structures in our DFT code, with a search for lower electronic states (165 atoms): 292 s on one H200.", "r²SCAN+rVV10 force constants by finite differences in our DFT code, 5 runs (160 to 165 atoms): 537 to 1,185 s each on 16 vCPUs (AMD EPYC).", "r²SCAN+rVV10 force constants by finite differences in our DFT code, 2 runs (5 atoms): 48 to 64 s each on 8 vCPUs (AMD EPYC).", "single points of a molecule or a capped cluster in HSE06-D3(BJ), ωB97M-V, r²SCAN+rVV10, in a triple-zeta basis, in our DFT code, 7 runs (5 to 19 atoms): 3 to 10 s each on 8 vCPUs (AMD EPYC).", "CCSD(T) of a molecule or a capped cluster in a triple-zeta basis, with MP2 in a quadruple-zeta one, in our DFT code, 4 runs (5 to 14 atoms): 4 to 37 s each on 8 vCPUs (AMD EPYC).", "CCSD(T) of a molecule or a capped cluster in a triple-zeta basis, with MP2 in a quadruple-zeta one, in our DFT code, 3 runs (19 atoms): 40 to 89 s each on 16 vCPUs (AMD EPYC)."]}